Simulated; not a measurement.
{"formula": "Cu3Ag5", "space_group": "P4mm", "property": "orbital make-up of the electronic states", "method": {"name": "r²SCAN, with Löwdin's projections of the states", "program": "our DFT code", "known_error": "In our tests on 61 crystals, our DFT code and VASP agreed within 0.05 eV on a centre and 1 point on a share nine times in ten, but another choice of orbitals often changes a share by 10 to 60% of itself, and typically moves a centre by 0.1 eV, or by 0.3 for an early metal's d and 0.7 for a metal's p."}, "notes": ["Our DFT code projects the states on free atoms' orbitals, made orthogonal by Löwdin's method, and our own script averages over energy, so counts and shares are approximate.", "A shell's centre is the mean energy of the middle 80% of its filled states, over all its element's atoms, and its marks are the means around their 10% and 90% points. Its count includes its share of the bonds, so a formally empty shell has one too.", "Energies are from the Fermi level, and states are counted down to −12 eV. A shell may have gaps between its marks, so its centre is a mean and needn't be a level. Weight in a distant band can pull a mark far out, and the centre too.", "Densities of states are of both spins, and are converged to about 5%, except beside narrow peaks and in dips. Those at the Fermi level are averaged over about 0.1 eV, so beside a steep edge they take in its tail."], "caution": "Some of these results are doubtful; see the notes after them.", "values": {"filled_shells": {"Cu 3d": {"electrons_per_atom": 9.8, "centre_eV": -2.69, "lower_mark_eV": -4.3, "upper_mark_eV": -1.9}, "Ag 4d": {"electrons_per_atom": 9.9, "centre_eV": -4.93, "lower_mark_eV": -6.3, "upper_mark_eV": -3.3}}, "states_at_the_fermi_level_per_eV_per_atom": 0.27, "mean_states_per_eV_per_atom_in_ranges_from_the_fermi_level": {"−1.5 to 0 eV": 0.28, "−0.3 to 0 eV": 0.27, "0 to 0.3 eV": 0.27, "0 to 1.5 eV": 0.26}, "shares_at_the_fermi_level_percent": {"Cu 3d": 12, "Ag 4d": 10, "the rest": 78}, "states_at_the_fermi_level_per_eV_per_atom_of_its_element": {"Cu 3d": 0.086, "Ag 4d": 0.042}}, "structure": {"cell": {"a": 2.86, "c": 14.781}, "sites": [["Cu", "1a", 0, 0, 0], ["Cu", "1a", 0, 0, 0.4763], ["Cu", "1b", 0.5, 0.5, 0.0943], ["Ag", "1a", 0, 0, 0.2144], ["Ag", "1a", 0, 0, 0.738], ["Ag", "1b", 0.5, 0.5, 0.3567], ["Ag", "1b", 0.5, 0.5, 0.5958], ["Ag", "1b", 0.5, 0.5, 0.88]], "relaxed_in": "r²SCAN", "starting_structure": "a calculated one from the Open Quantum Materials Database"}, "ground_state": {"method": "r²SCAN", "program": "our DFT code", "energy_above_hull_meV_per_atom": 71, "magnetic_order": "none"}, "notes_on_the_results": {"notes": ["Within 1.5 eV of the Fermi level the density of states, per eV and atom and averaged over about 0.1 eV, is highest (0.34) at the lower end of that range. Within 1.5 eV of the Fermi level it is lowest (0.25) at +1.30 eV.", "The rest of the states lies in shells that aren't named, such as most elements' outer s, or in no orbital, as between the atoms. At the Fermi level it is so large that the named shells are a poor description. Most metals' empty p shells aren't projected on, so their neighbours' counts and shares take in part of that weight.", "The remaining notes are on the crystal's structure and ground state.", "Another structure of this formula, one from OQMD in space group P4/mmm, lies 25 meV per atom below the crystal."]}, "run_times": {"this_property": ["Our DFT code, r²SCAN single point with density of states (8 atoms, 432 k-points, 2,645-point k-mesh for the density of states): 32 s on 16 vCPUs (Intel Xeon)."]}}